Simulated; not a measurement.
{"formula": "ZnBeO2", "space_group": "I-42d", "property": "dielectric response", "method": {"name": "r²SCAN perturbation theory, at 0 K", "program": "dft", "known_error": "In our tests against measurements, in r²SCAN, electronic permittivities of main-group and closed-shell compounds were typically 4% too high (65 crystals), and static ones under 20 were 4% off (85, mostly measured at room temperature)."}, "notes": ["The indices and the reflectance, at normal incidence, hold well below the gap and above the vibrations, and the polarisability is by Clausius and Mossotti's relation. A single permittivity is a mean over directions, and the single index and the reflectance follow from the mean electronic permittivity. The principal indices are listed lowest first, and the birefringence is their spread.", "Tensors have x along a and y in the plane of a and b, and a Born tensor is that of the atom at its site's listed position, with a row for each direction of the field.", "The listed frequencies are harmonic, at Γ and transverse, with each degenerate set given once. Stability away from Γ wasn't calculated.", "The static permittivity is for a cell that keeps its shape, so it leaves out any part from a piezoelectric strain.", "The remaining notes are on the crystal's structure and ground state.", "The gap in r²SCAN is typically 20 to 30% too narrow, by our tests."], "structure": {"cell": {"a": 4.256, "c": 7.915}, "sites": [["Zn", "4a", 0, 0, 0], ["Be", "4b", 0, 0, 0.5], ["O", "8d", 0.312, 0.25, 0.125]], "relaxed_in": "r²SCAN", "starting_structure": "a calculated one from the Materials Project"}, "values": {"static_permittivity": 8.43, "electronic_permittivity": 3.57, "ionic_permittivity": 4.85, "refractive_index": 1.89, "principal_refractive_indices": [1.877, 1.896, 1.896], "birefringence": 0.019, "reflectance_below_the_gap": 0.095, "electronic_polarisability_Å3_per_formula_unit": 3.95, "static_permittivity_tensor": [[8.06, 0, 0], [0, 8.06, 0], [0, 0, 9.16]], "electronic_permittivity_tensor": [[3.6, 0, 0], [0, 3.6, 0], [0, 0, 3.52]], "born_charges_e": [{"site": "Zn", "mean": 2.05, "tensor": [[2.08, -0.09, 0], [0.09, 2.08, 0], [0, 0, 1.99]]}, {"site": "Be", "mean": 1.88, "tensor": [[1.88, 0.16, 0], [-0.16, 1.88, 0], [0, 0, 1.87]]}, {"site": "O", "mean": -1.96, "tensor": [[-1.96, 0, 0], [0, -2.0, 0.13], [0, 0.1, -1.93]]}], "infrared_active_frequencies_cm-1": [174, 242, 337, 479, 550, 567, 662, 675, 710], "permittivity_that_each_adds": [0.04, 1.0, 1.41, 0.04, 0.15, 0.29, 0.22, 0.58, 1.12], "other_optical_frequencies_cm-1": [190, 566, 570, 578, 644, 722], "highest_polar_longitudinal_frequency_cm-1": 903}, "ground_state": {"method": "r²SCAN", "program": "dft", "energy_above_hull_meV_per_atom": 43, "magnetic_order": "none"}, "notes_on_the_results": {"notes": ["Of the 4.85 that the ions add to the mean permittivity, 1.41 comes from the vibration at 337 cm⁻¹ (kinetic energy 50% O, 37% Zn and 13% Be), 1.12 from that at 710 cm⁻¹ (85% Be and 14% O) and 1.00 from that at 242 cm⁻¹ (46% O, 37% Zn and 16% Be). The polar vibrations' mean frequency, weighted by what each adds and taken over inverse squares, is 370 cm⁻¹.", "The lowest optical vibration's kinetic energy is 88% Zn and 11% O, and the highest one's 99% Be."]}, "run_times": {"this_property": ["r²SCAN DFPT Γ-point phonons, permittivity and Born charges with their ground state (8 atoms, 128 k-points, further k-points of its own for the field's response): 15 s on 4 vCPUs (AMD EPYC 9R45)."]}}